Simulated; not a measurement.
{"film": "amorphous In–Zn oxide (In:Zn = 1:5)", "defect": "one added H", "method": "Plane-wave PAW DFT in VASP 6.6.1, with the potentials In_d, Ga_d_GW, Zn, O and H, at 450 eV, in a periodic amorphous cell of about 72 metal atoms, made self-consistent at the one k-point (¼, ¼, ¼). Each run begins with a rough one in PBEsol, which in a charged cell gives a BRMIX warning, as it starts from neutral atoms. Every run is a single point at a structure that r²SCAN relaxed in our DFT code, in a cell that a learned potential had quenched. A defect's structure is a minimum from a search about one site. It needn't be the lowest there, nor its charge the stable one. The cell has one defect for about 100 O, and a uniform background cancels any charge. Its O are matched to the perfect film's by the least movement, which also names any vacant site, and a distance from the defect is from the nearest of that site and its H. r²SCAN and LAK are meta-GGAs, and HSE06 is a screened hybrid. A hyperfine coupling, as ESR or ENDOR sees it, is between the cell's one unpaired electron and a nucleus, with the atoms at rest, scalar relativity and no spin–orbit coupling. It has an isotropic (Fermi contact) part and a dipolar one, and its principal values include both. The core's polarisation is included for O, and left out for the metals. The nuclear g-factors are 5.586 for ¹H, −0.758 for ¹⁷O, 1.231 for ¹¹⁵In, 1.344 for ⁶⁹Ga and 0.350 for ⁶⁷Zn, from PySCF's table. An atom's spin is that within its own sphere, so the atoms' spins add up to less than one, and H's small sphere holds only about 37% of a neutral H atom's. The spread is the share of the atoms over which the spin lies, by the participation ratio of their spins' sizes. The pattern's standard deviation is that in field of all the ESR lines together, resolved splittings included, from the couplings of all the cell's In, Ga and H, taken as those isotopes, over all directions, at a g of 2 and in a much greater field. It isn't one line's width, and where one nucleus gives most of it, ESR may see separate lines. In, Ga and Zn count as bonded to O within 2.65, 2.35 and 2.5 Å, and to H within 2.45, 2.2 and 2.25, and H to O within 1.3.", "film's_making": "The film is modelled by 6 cubic, periodic and stoichiometric cells of 150 atoms, with no surface and no hydrogen of their own. A learned potential cooled each from a melt, at 30 K/ps from 1,900 to 700 K, at no pressure. Most compositions were cooled more slowly, but those like this one then tend to crystallise. 2 more of this film's cells were dropped for beginning to crystallise. r²SCAN relaxed the cells to zero pressure, though a cube keeps a shear stress of about 1 GPa, and aged them: it put a vacancy (neutral, and +2) or a proton at each O, or a hydride beside each metal atom, relaxed, undid that and relaxed again, and kept any form that was over 0.04 eV lower with no O–O or metal–metal bond. A wider search can still find lower ones. A sputtered or ALD film isn't made so, and its structure may differ.", "known_errors": "Such a form is almost never the stable one, and many sites have none. Of about 2,100, 99% lay over the mean of the two neighbouring charges in HSE06, and a neutral H atom by 1.7 to 3.2 eV. In eight small radicals in r²SCAN, each element's largest principal values were on average within 3% of those of PySCF with all electrons. In another, whose spin lies in a p orbital of O, r²SCAN's isotropic part there was 50% too large, and HSE06's 4%. At a Zn with spin in its d shell, the core's term that is left out can exceed the isotropic coupling. In six defects' cells in r²SCAN, four k-points moved the largest isotropic coupling by at most 3%, though in three the gap closed, so a larger cell, which wasn't tried, might not hold the electron so. LAK's and HSE06's values are at r²SCAN's structure, and would differ at their own. No second code has repeated a film.", "lab_check": "Against the largest principal values at ten nuclei, of interstitial Zn in ZnSe, H in CaF₂, muonium in MgO and the radicals ZnH, GaO and InO, HSE06's median miss was 5%, with eight within 30%, which passes our bars of 15% and three quarters. r²SCAN's was 5%, and LAK's 6%. But the only Ga and In among them, in GaO and InO, were 46 and 68% too small in HSE06, 30 and 44% in r²SCAN, and 10 and 12% in LAK. We found no measured coupling of a vacancy, or in a film.", "series": "Hyperfine couplings: added H atoms in amorphous In–Zn oxide (In:Zn = 1:5)", "cell": {"name": "cell 2, site 101", "atoms_with_no_defect": "In12 Zn60 O78", "side_Å": 12.24, "film's_density_g/cm³": 5.92}, "charge": "0", "hydrogen_is": "H on metal", "atoms_within_4_Å_of_the_defect_or_described_below,_by_their_numbers_in_this_cell,_xyz_in_Å": "H 150: 0.00 0.00 0.00; Zn 41: 1.36 0.93 0.56; Zn 28: -1.84 -1.17 -0.46; O 86: -0.07 -1.92 -1.16; O 101: 0.79 -0.51 2.09; O 110: 0.15 2.37 -0.15; O 73: -2.40 0.49 0.31; O 122: 2.28 0.34 -1.07; Zn 55: 1.00 -0.61 -2.30; In 9: 0.60 -2.34 0.92; Zn 63: -1.03 1.77 -1.67; Zn 24: -1.49 2.16 0.95; O 114: -1.48 -2.07 1.41; O 142: -0.83 0.25 -2.82; In 11: -1.39 -0.47 2.86; O 118: -0.80 1.53 2.82; O 120: 2.63 -2.41 0.15; O 140: 2.58 1.79 1.76; Zn 51: 1.21 1.36 3.17; O 149: -2.76 -1.84 -2.06; O 117: -2.58 2.71 -1.12; In 2: 0.50 4.25 -1.00", "electrons": "one fewer than O²⁻, OH⁻, H⁻ and H₂ need, as with a neutral H atom or a hole on O", "energy_over_the_mean_of_the_two_neighbouring_charges'_forms_(at_−1,_the_one_that_was_searched_as_H⁻_on_metal)_in_HSE06_in_dft,_which_is_positive_if_this_form_is_never_the_stable_one_eV": 2.44, "spin's_spread": {"r²SCAN": 0.046, "LAK": 0.046, "HSE06": 0.039}, "atom_with_the_most_spin_in_its_sphere": {"r²SCAN": "H 150", "LAK": "H 150", "HSE06": "H 150"}, "nuclei,_which_are_any_H_and_the_atoms_with_the_most_spin_or_contact_density": [{"nucleus": "¹H of atom 150", "neighbours_(and_how_many_O_each_metal_has)": "Zn at 1.74 Å (4 O), Zn at 2.23 Å (4 O); nearest O at 2.25 and 2.30 Å", "spin_in_s,_p_and_d": {"r²SCAN": "0.233 0.001 0.000", "LAK": "0.235 0.001 0.000", "HSE06": "0.260 0.000 0.000"}, "isotropic_coupling_MHz": {"r²SCAN": 908, "LAK": 905, "HSE06": 991}, "principal_values_MHz": {"r²SCAN": [906, 908, 909], "LAK": [903, 905, 906], "HSE06": [990, 991, 993]}}, {"nucleus": "¹⁷O of atom 101", "neighbours_(and_how_many_O_each_metal_has)": "In at 2.18 Å (6 O), Zn at 2.18 Å (4 O), Zn at 2.20 Å (5 O), In at 2.31 Å (5 O), In at 2.34 Å (6 O); H at 2.30 Å", "from_the_defect_Å": 2.3, "in_the_perfect_film": "Zn at 2.04 Å (4 O), In at 2.16 Å (6 O), In at 2.27 Å (6 O), In at 2.39 Å (6 O), Zn at 2.40 Å (5 O)", "moved_from_there_Å": 0.14, "spin_in_s,_p_and_d": {"r²SCAN": "0.006 0.117 0.000", "LAK": "0.006 0.126 0.000", "HSE06": "0.007 0.119 0.000"}, "isotropic_coupling_MHz": {"r²SCAN": -48.9, "LAK": -54.2, "HSE06": -47.7}, "principal_values_MHz": {"r²SCAN": [-26.7, -26.8, -93.2], "LAK": [-32.1, -32.3, -98.3], "HSE06": [-25.0, -25.1, -93.1]}}, {"nucleus": "¹⁷O of atom 86", "neighbours_(and_how_many_O_each_metal_has)": "Zn at 2.04 Å (5 O), Zn at 2.05 Å (4 O), In at 2.22 Å (6 O), In at 2.31 Å (5 O), In at 2.61 Å (6 O); H at 2.25 Å", "from_the_defect_Å": 2.25, "in_the_perfect_film": "Zn at 2.02 Å (5 O), Zn at 2.05 Å (5 O), In at 2.20 Å (6 O), In at 2.26 Å (5 O)", "moved_from_there_Å": 0.17, "spin_in_s,_p_and_d": {"r²SCAN": "0.004 0.080 0.000", "LAK": "0.004 0.084 0.000", "HSE06": "0.004 0.081 0.000"}, "isotropic_coupling_MHz": {"r²SCAN": -32.5, "LAK": -36.5, "HSE06": -31.2}, "principal_values_MHz": {"r²SCAN": [-16.9, -17.0, -63.6], "LAK": [-21.2, -21.3, -67.1], "HSE06": [-15.4, -15.4, -62.8]}}, {"nucleus": "⁶⁷Zn of atom 41", "neighbours": "O at 1.91, 1.96, 2.02 and 2.18 Å; H at 1.74 Å; nearest metal Zn at 2.65 Å", "from_the_defect_Å": 1.74, "in_the_perfect_film": "O at 1.93, 1.94, 2.03 and 2.04 Å; nearest metal Zn at 2.67 Å", "moved_from_there_Å": 0.17, "spin_in_s,_p_and_d": {"r²SCAN": "0.001 0.004 0.060", "LAK": "0.001 0.002 0.066", "HSE06": "0.002 0.008 0.051"}, "isotropic_coupling_MHz": {"r²SCAN": 1.7, "LAK": 1.3, "HSE06": 5.4}, "principal_values_MHz": {"r²SCAN": [-4.5, -9.1, 18.6], "LAK": [-5.3, -10.2, 19.4], "HSE06": [-1.0, -4.9, 22.0]}}, {"nucleus": "¹¹⁵In of atom 9", "neighbours": "O at 2.13, 2.15, 2.18, 2.18, 2.22 and 2.24 Å; nearest metal Zn at 2.97 Å", "from_the_defect_Å": 2.58, "in_the_perfect_film": "O at 2.13, 2.15, 2.16, 2.20, 2.20 and 2.25 Å; nearest metal Zn at 2.99 Å", "moved_from_there_Å": 0.09, "spin_in_s,_p_and_d": {"r²SCAN": "-0.002 -0.003 -0.001", "LAK": "-0.002 -0.004 -0.001", "HSE06": "-0.003 -0.003 -0.001"}, "isotropic_coupling_MHz": {"r²SCAN": -59.8, "LAK": -61.4, "HSE06": -65.5}, "principal_values_MHz": {"r²SCAN": [-57.6, -59.8, -62.1], "LAK": [-58.6, -61.7, -63.8], "HSE06": [-63.0, -65.3, -68.3]}}, {"nucleus": "¹¹⁵In of atom 2", "neighbours": "O at 2.09, 2.10, 2.13, 2.15 and 2.32 Å; nearest metal Zn at 2.90 Å", "from_the_defect_Å": 4.39, "in_the_perfect_film": "O at 2.11, 2.11, 2.12, 2.17 and 2.29 Å; nearest metal Zn at 2.87 Å", "moved_from_there_Å": 0.06, "spin_in_s,_p_and_d": {"r²SCAN": "0.002 0.003 0.001", "LAK": "0.002 0.003 0.001", "HSE06": "0.002 0.003 0.001"}, "isotropic_coupling_MHz": {"r²SCAN": 61.8, "LAK": 55.4, "HSE06": 55.3}, "principal_values_MHz": {"r²SCAN": [57.3, 57.6, 70.6], "LAK": [50.8, 51.1, 64.3], "HSE06": [50.7, 50.8, 64.4]}}, {"nucleus": "⁶⁷Zn of atom 55", "neighbours": "O at 2.01, 2.02, 2.04, 2.10 and 2.21 Å; nearest metal Zn at 2.89 Å", "from_the_defect_Å": 2.58, "in_the_perfect_film": "O at 2.00, 2.02, 2.02, 2.17 and 2.19 Å; nearest metal Zn at 2.86 Å", "moved_from_there_Å": 0.03, "spin_in_s,_p_and_d": {"r²SCAN": "-0.002 -0.002 0.000", "LAK": "-0.002 -0.002 0.000", "HSE06": "-0.002 -0.002 0.000"}, "isotropic_coupling_MHz": {"r²SCAN": -6.5, "LAK": -6.6, "HSE06": -7.0}, "principal_values_MHz": {"r²SCAN": [-6.2, -6.5, -6.7], "LAK": [-6.4, -6.7, -6.9], "HSE06": [-6.7, -7.1, -7.2]}}, {"nucleus": "⁶⁷Zn of atom 28", "neighbours": "O at 1.92, 1.96, 2.05 and 2.11 Å; H at 2.23 Å; nearest metal Zn at 2.97 Å", "from_the_defect_Å": 2.23, "in_the_perfect_film": "O at 1.94, 1.98, 2.05, 2.16 and 2.41 Å; nearest metal Zn at 2.81 Å", "moved_from_there_Å": 0.21, "spin_in_s,_p_and_d": {"r²SCAN": "-0.004 -0.003 0.010", "LAK": "-0.004 -0.004 0.009", "HSE06": "-0.005 -0.003 0.008"}, "isotropic_coupling_MHz": {"r²SCAN": -19.2, "LAK": -17.5, "HSE06": -19.4}, "principal_values_MHz": {"r²SCAN": [-18.1, -18.2, -21.2], "LAK": [-16.4, -16.6, -19.4], "HSE06": [-18.3, -18.8, -21.1]}}], "ESR_pattern's_standard_deviation_mT": {"whole": {"r²SCAN": 18.8, "LAK": 18.7, "HSE06": 20.2}, "without_the_nucleus_that_adds_most": {"r²SCAN": 9.6, "LAK": 9.4, "HSE06": 9.7}}, "run_times": ["r²SCAN single point with spin, and hyperfine couplings, in VASP (151 atoms): 1,140 s on 16 vCPUs (Intel Xeon).", "LAK single point with spin, and hyperfine couplings, in VASP (151 atoms): 1,461 s on 16 vCPUs (Intel Xeon).", "HSE06 single point with spin, and hyperfine couplings, in VASP (151 atoms): 2,160 s on 32 vCPUs (AMD EPYC)."]}